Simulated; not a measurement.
{"series": "Ta(CH2)*, on the clean faces of conductors", "what_changes": "the face", "about": "These values are gathered from the members' own records, and the series may have further members that aren't given here. A pair of members is compared in the methods that have both. The methods disagree on it if two put it in opposite orders, each by more than any stated margin, and it's otherwise too close to tell if one is within that margin. Signs are counted likewise. A percentage is null where the mean size is within the margin. Agreement between methods doesn't show that they're right.", "quantities": [{"quantity": "the energy of Ta(solid) + CH4(g) → Ta(CH2)* + H2(g), in eV", "methods_and_checks": ["Plane-wave PAW DFT. rev-vdW-DF2 made the structures and vibrations, from starts that learned potentials proposed, and r²SCAN+rVV10, optB88-vdW and RPBE are single points on those structures. optB88-vdW is close kin to rev-vdW-DF2, so their agreement shows little, and RPBE has no dispersion, so it binds large fragments too weakly. A star marks what is adsorbed. Each fragment is alone in its cell on a clean face, where a film that grows is crowded and rough. Energies are electronic, with no zero-point energy unless they say so. Against 9 binding energies of H, O and small molecules on Ru, Rh and Ir, derived from measurements, the mean absolute error was 0.33 eV (29% of the mean size) in rev-vdW-DF2, 0.49 (43%) in r²SCAN+rVV10, 0.33 (29%) in optB88-vdW and 0.29 (25%) in RPBE. In rev-vdW-DF2, all of them were too strong. RPBE's error is mostly that of NH₃ and two alkanes, which it binds too weakly or not at all. In rev-vdW-DF2, 7 differences between them of over 0.2 eV (0.61 on average) were 25% off, and 100% had the right sign. So rev-vdW-DF2 missed our pass mark (0.2 eV and 25%, with differences under 50% off and 85% right in sign). Trends between faces are barely tested. No measured case had a halogen, a precursor or a large ligand, or was on Mo or a compound. In all 26 whole reactions that were checked against tabulated enthalpies (of metal halides, carbonyls and RuO₄), all four methods put the way from the gaseous precursor to the film too far uphill, by a mean 1.6 to 1.9 eV a molecule (47% to 57% of the mean size). Their spread doesn't show this error, and how it's shared among the steps is unknown."], "members": [{"member": "Al₃Ta(110)", "rev-vdW-DF2": 2.36, "r²SCAN+rVV10": 2.55, "optB88-vdW": 2.3, "RPBE": 2.53}, {"member": "TaSi₂(10-12)", "rev-vdW-DF2": 1.13, "r²SCAN+rVV10": 1.08, "optB88-vdW": 1.14, "RPBE": 1.25}, {"member": "ε-TaN(10-11)", "rev-vdW-DF2": 1.26, "r²SCAN+rVV10": 1.32, "optB88-vdW": 1.2, "RPBE": 1.74}], "agreement": {"margin": 0.05, "all methods but RPBE": {"on_each_member's_sign": {"agree": 3, "disagree": 0}, "on_each_pair's_order": {"agree": 3, "disagree": 0}}, "all methods": {"on_each_member's_sign": {"agree": 3, "disagree": 0}, "on_each_pair's_order": {"agree": 3, "disagree": 0}}, "r²SCAN+rVV10 against rev-vdW-DF2": {"on_each_member's_sign": {"agree": 3, "disagree": 0}, "on_each_pair's_order": {"agree": 3, "disagree": 0}, "mean_difference": 0.0667, "mean_absolute_difference_as_percent_of_the_mean_size": 6.3, "mean_absolute_difference_in_changes_between_members_as_percent_of_their_mean_size": 19.5}, "optB88-vdW against rev-vdW-DF2": {"on_each_member's_sign": {"agree": 3, "disagree": 0}, "on_each_pair's_order": {"agree": 3, "disagree": 0}, "mean_difference": -0.0367, "mean_absolute_difference_as_percent_of_the_mean_size": 2.7, "mean_absolute_difference_in_changes_between_members_as_percent_of_their_mean_size": 5.7}, "RPBE against rev-vdW-DF2": {"on_each_member's_sign": {"agree": 3, "disagree": 0}, "on_each_pair's_order": {"agree": 3, "disagree": 0}, "mean_difference": 0.257, "mean_absolute_difference_as_percent_of_the_mean_size": 16.2, "mean_absolute_difference_in_changes_between_members_as_percent_of_their_mean_size": 29.3}}}]}